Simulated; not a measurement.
{"formula": "CaVSi2O6", "space_group": "C2/c", "property": "electronic permittivity and Born charges", "method": {"name": "HSE06 perturbation theory, with the ions held, on the structure from r²SCAN+U (U = 1 eV on V), in its magnetic order", "program": "dft", "known_error": "In our tests of HSE06 on 15 magnetic insulators, beside four in which it gave no value or didn't finish, the electronic permittivity was typically 6% from the measured one, and no crystal's mean error was much over 10%, except in two compounds of Eu, whose values were 20 and 51% too high."}, "notes": ["The indices and the reflectance, at normal incidence, hold well below the gap and above the vibrations, and the polarisability is by Clausius and Mossotti's relation. A single permittivity is a mean over directions, and the single index and the reflectance follow from the mean electronic permittivity. The principal indices are listed lowest first, and the birefringence is their spread.", "Tensors have x along a and y in the plane of a and b, and a Born tensor is that of the atom at its site's listed position, with a row for each direction of the field. An element's sites are numbered in the structure's order.", "The structure's stability wasn't tested in HSE06.", "The remaining notes are on the crystal's structure and ground state.", "In our tests on oxides, the gap in r²SCAN with a U missed measured ones by 0.5 eV on average, and was about as often too wide as too narrow.", "r²SCAN+U can choose the wrong magnetic order, or give one to a crystal that really has none."], "values": {"electronic_permittivity": 3.07, "refractive_index": 1.75, "principal_refractive_indices": [1.731, 1.751, 1.775], "birefringence": 0.044, "reflectance_below_the_gap": 0.075, "electronic_polarisability_Å3_per_formula_unit": 11.0, "electronic_permittivity_tensor": [[3.0, 0, 0.03], [0, 3.07, 0], [0.03, 0, 3.14]], "born_charges_e": [{"site": "Ca", "mean": 2.5, "tensor": [[2.33, 0, 0.11], [0, 2.51, 0], [0.1, 0, 2.67]]}, {"site": "V", "mean": 1.93, "tensor": [[1.97, 0, 0.11], [0, 2.0, 0], [0.06, 0, 1.81]]}, {"site": "Si", "mean": 3.32, "tensor": [[3.29, -0.31, 0.07], [-0.08, 3.23, -0.18], [0.1, -0.07, 3.43]]}, {"site": "O1", "mean": -1.79, "tensor": [[-2.16, 0.2, -0.24], [0.16, -1.52, -0.02], [-0.29, -0.04, -1.68]]}, {"site": "O2", "mean": -1.83, "tensor": [[-1.7, 0.61, -0.19], [0.59, -2.13, 0.17], [-0.13, 0.03, -1.65]]}, {"site": "O3", "mean": -1.92, "tensor": [[-1.58, -0.19, 0.25], [-0.15, -1.84, 0.59], [0.23, 0.66, -2.34]]}]}, "structure": {"cell": {"a": 9.926, "b": 9.01, "c": 5.236, "beta": 104.89}, "sites": [["Ca", "4e", 0, 0.2005, 0.25], ["V", "4e", 0, 0.5881, 0.25], ["Si", "8f", 0.2109, 0.0933, 0.7666], ["O", "8f", 0.1218, 0.4082, 0.1519], ["O", "8f", 0.1364, 0.2472, 0.6746], ["O", "8f", 0.1496, 0.02, 0.0068]], "relaxed_in": "r²SCAN+U (U = 1 eV on V)", "starting_structure": "a calculated one from the Materials Project"}, "ground_state": {"method": "r²SCAN+U", "program": "dft", "energy_above_hull_meV_per_atom": 0, "magnetic_order": "antiferromagnetic"}, "run_times": {"this_property": ["HSE06 single point (20 atoms, 24 k-points, spin-polarised): 40 s on 16 vCPUs (AMD EPYC).", "HSE06 DFPT permittivity and Born charges with their ground state (20 atoms, 24 k-points, further k-points of its own for the field's response, spin-polarised): 3.1 min on 32 vCPUs (AMD EPYC).", "Together these used 1.8 vCPU-hours."]}}